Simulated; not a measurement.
{"material": "amorphous Si₅₃Na₂₆Al₂₁ oxide", "family": "silicate glasses and oxynitrides", "design": {"base": "Si", "second": "Al", "second_percent": 21, "third": "Na", "third_percent": 26, "fourth": null, "fourth_percent": 0, "nitrogen": 0}, "nominal_atomic_percent": {"Al": 8.38, "Na": 10.38, "O": 60.08, "Si": 21.16}, "method": "One cell of this glass, which learned potentials quenched from the melt and DFT then relaxed. One cell's values scatter about the glass's. Springs kept the hot anions from pairing. So fast a quench leaves more disorder than a real glass has, and the composition may really crystallise or unmix. VASP then calculated the cells in r²SCAN+rVV10 at one k-point, without spin. A cell counts as relaxed if no force is over 0.15 eV/Å. A learned potential proposes how the ions follow a strain or a field, and directions in which it slides are pinned. That can leave one cell's modulus a fifth too high. The moduli are Voigt's averages, an upper bound. Neighbours are counted within 1.32 times the cation's usual distance to its three nearest anions, and their means are over the cations. The mean bond length averages each kind of bond's median. The formation energy is from the elements' crystals and molecules, whose runs had their own cutoff and k-meshes, with no correction. The electrons' responses are plain r²SCAN's. The spectrum is of independent electrons on a finer mesh, with the empty bands raised by HSE06's shift. Tauc's line is fitted where α is 30,000 to 200,000 per cm, and no gap is given where it ends well below the cells' lowest transitions. The index is at 633 nm, from ε∞ in a finite field, with that spectrum's dispersion.", "check_against_measurements": {"summary": "Against measurements on dense films and bulk glasses of oxides and oxynitrides, this method's mean error, and its root-mean-square error in a change, were: density 1% low and 5% (45 cases); Young's modulus 18% low and 21% (29 cases); index 1% high and 3% (34 cases); dielectric constant κ 3% low and 37% (76 cases); Tauc gap 13% low and 23% (31 cases, and 1 with no value). Over amorphous materials of all sorts, they were 1% high and 2% for 50 bond lengths, and 1% high and 13% for 53 coordination numbers. No formation energy or thermal conductivity was compared.", "properties": {"density": {"bar": "met", "least_change_taken_as_resolved": "12%"}, "Young's modulus": {"bar": "missed, with an error in a change of 21% (23% among films), against a bar of 11% and 64% for predicting no change", "least_change_taken_as_resolved": "26%"}, "refractive index": {"bar": "missed, with an error in a change of 4.1% among films, against a bar of 3.5% and 19% for predicting no change", "least_change_taken_as_resolved": "7%"}, "dielectric constant κ": {"bar": "missed, with an error in a change of 37% (45% among films), against a bar of 15% and 90% for predicting no change", "least_change_taken_as_resolved": "57%"}, "Tauc gap": {"bar": "missed, with an error in a change of 23%, against a bar of 9% and 39% for predicting no change", "least_change_taken_as_resolved": "26%"}, "mean bond length": {"bar": "missed, with an error in a change of 2.7% among films, against a bar of 2% and 22% for predicting no change", "least_change_taken_as_resolved": "4%"}, "mean coordination number": {"bar": "missed, with an error in a change of 13% (15% among films), against a bar of 10% and 69% for predicting no change", "least_change_taken_as_resolved": "17%"}}}, "atoms_in_the_cell": {"Al": 8, "Na": 10, "O": 59, "Si": 21}, "density_g_per_cm3": 2.401, "youngs_modulus_gpa": 55.428, "mean_coordination": 4.179, "mean_bond_length_angstrom": 1.868, "formation_energy_ev_per_atom": -2.898, "static_dielectric_constant": 5.971, "refractive_index": 1.5, "tauc_gap_ev": 6.247, "bulk_modulus_gpa": 35.15, "shear_modulus_gpa": 22.401, "electronic_dielectric_constant": 2.224, "hse06_gap_between_levels_at_gamma_ev": 5.1, "failures": [], "structure_from_the_learned_potential": {"cubic_cell_side_angstrom": 11.23, "positions_angstrom": {"Al": [[0.155, 0.553, 10.348], [6.511, 7.7, 1.617], [1.194, 6.685, 2.061], [3.176, 3.532, 8.201], [1.504, 0.073, 5.55], [1.903, 0.087, 2.204], [9.489, 4.733, 10.199], [6.713, 10.555, 7.829]], "Na": [[9.643, 5.761, 6.875], [9.343, 6.262, 3.629], [8.022, 10.402, 0.111], [8.106, 2.456, 7.485], [2.822, 2.623, 0.03], [4.86, 10.798, 3.396], [9.97, 9.296, 8.655], [6.444, 2.588, 3.971], [1.224, 7.304, 8.064], [6.233, 7.666, 4.982]], "O": [[1.521, 3.162, 3.664], [2.737, 7.365, 2.303], [11.001, 4.67, 9.284], [2.69, 9.11, 8.752], [6.868, 8.486, 0.105], [9.724, 1.476, 1.747], [0.582, 0.046, 0.797], [2.394, 11.191, 7.072], [5.348, 5.259, 4.985], [0.189, 4.165, 5.59], [0.414, 0.101, 3.193], [7.387, 7.067, 9.117], [2.766, 1.634, 2.048], [1.297, 5.968, 0.28], [4.972, 1.074, 11.09], [4.193, 2.491, 9.084], [9.645, 0.665, 10.516], [2.621, 5.22, 4.826], [7.857, 8.116, 2.698], [8.273, 4.67, 8.931], [0.523, 5.622, 3.296], [3.854, 3.957, 6.714], [2.991, 10.011, 2.285], [7.457, 1.443, 0.313], [2.434, 4.403, 9.554], [10.409, 2.743, 7.7], [3.597, 8.715, 0.134], [11.068, 7.378, 6.329], [0.69, 2.197, 10.047], [5.861, 1.212, 2.395], [7.518, 9.674, 9.136], [7.839, 6.102, 5.377], [0.62, 10.743, 9.053], [11.182, 7.841, 9.849], [6.752, 9.437, 6.394], [8.15, 10.269, 4.268], [9.688, 6.082, 0.012], [6.169, 6.015, 1.319], [3.799, 5.109, 0.425], [0.396, 1.428, 5.714], [3.038, 0.25, 9.658], [9.502, 10.135, 2.001], [0.777, 9.733, 5.427], [7.245, 3.497, 5.769], [5.866, 5.112, 10.048], [7.903, 0.283, 6.855], [3.096, 6.822, 9.665], [9.291, 3.301, 11.115], [2.716, 0.75, 4.392], [10.072, 8.464, 4.062], [5.475, 0.245, 8.537], [5.738, 3.415, 0.88], [11.167, 7.694, 1.411], [5.118, 8.509, 2.352], [6.256, 5.386, 7.419], [4.05, 3.083, 4.168], [9.524, 9.506, 6.374], [5.168, 8.46, 9.263], [1.48, 3.088, 7.661]], "Si": [[10.978, 7.039, 11.169], [10.595, 0.133, 1.994], [1.199, 4.599, 4.332], [6.729, 8.393, 9.744], [2.644, 5.589, 10.609], [6.912, 5.529, 8.87], [2.806, 2.167, 3.588], [5.975, 1.783, 0.944], [3.593, 8.609, 1.777], [6.789, 5.004, 5.875], [0.292, 3.227, 8.892], [8.904, 9.22, 3.23], [10.776, 8.725, 5.565], [3.99, 4.399, 5.198], [5.452, 4.932, 0.388], [9.031, 1.811, 0.286], [8.133, 10.205, 5.905], [2.161, 10.654, 8.543], [3.65, 8.343, 9.806], [0.278, 2.777, 6.47], [4.492, 0.992, 9.535]]}}, "structure_relaxed_by_dft": {"cubic_cell_side_angstrom": 11.104, "positions_angstrom": {"Al": [[0.157, 0.652, 10.219], [6.444, 7.592, 1.592], [1.125, 6.615, 2.033], [3.194, 3.462, 8.074], [1.494, 0.048, 5.467], [1.898, 0.057, 2.142], [9.362, 4.755, 10.086], [6.64, 10.458, 7.689]], "Na": [[9.568, 5.574, 6.803], [9.252, 6.129, 3.596], [7.84, 10.42, 0.091], [8.061, 2.428, 7.517], [2.803, 2.634, 0.055], [4.779, 10.568, 3.451], [9.841, 9.33, 8.554], [6.42, 2.288, 4.173], [1.187, 7.213, 7.925], [6.136, 7.584, 4.816]], "O": [[1.517, 3.099, 3.61], [2.704, 7.191, 2.293], [10.85, 4.766, 9.132], [2.616, 9.009, 8.644], [6.755, 8.458, 0.12], [9.67, 1.512, 1.817], [0.589, 0.066, 0.767], [2.418, 0.008, 6.979], [5.304, 5.263, 4.892], [0.13, 4.073, 5.519], [0.437, 0.03, 3.173], [7.317, 6.966, 9.084], [2.774, 1.587, 1.985], [1.188, 5.932, 0.231], [5.019, 0.93, 10.988], [4.143, 2.512, 9.121], [9.529, 0.787, 10.426], [2.567, 5.147, 4.817], [7.808, 7.943, 2.649], [8.109, 4.539, 8.871], [0.466, 5.523, 3.232], [3.934, 3.847, 6.615], [2.952, 9.842, 2.261], [7.4, 1.57, 0.429], [2.234, 4.328, 9.355], [10.346, 2.755, 7.718], [3.576, 8.513, 0.133], [10.992, 7.144, 6.151], [0.744, 2.283, 9.995], [5.769, 1.127, 2.458], [7.443, 9.598, 9.01], [7.794, 6.068, 5.322], [0.588, 10.722, 8.91], [11.08, 7.88, 9.695], [6.662, 9.331, 6.274], [8.102, 10.127, 4.172], [9.493, 6.168, 11.06], [6.018, 5.934, 1.279], [3.627, 4.993, 0.377], [0.322, 1.341, 5.666], [3.02, 0.239, 9.583], [9.379, 10.024, 1.903], [0.845, 9.546, 5.415], [7.178, 3.475, 5.791], [5.69, 5.027, 9.912], [7.878, 0.272, 6.74], [3.038, 6.698, 9.469], [9.275, 3.415, 0.044], [2.729, 0.73, 4.345], [10.044, 8.346, 3.945], [5.42, 0.32, 8.366], [5.506, 3.332, 0.906], [11.048, 7.708, 1.381], [5.074, 8.369, 2.392], [6.143, 5.411, 7.326], [4.06, 3.067, 4.065], [9.444, 9.299, 6.279], [5.105, 8.374, 9.109], [1.529, 3.027, 7.508]], "Si": [[10.816, 7.077, 11.007], [10.49, 0.127, 1.977], [1.152, 4.524, 4.289], [6.656, 8.32, 9.634], [2.504, 5.52, 10.435], [6.786, 5.456, 8.785], [2.822, 2.131, 3.52], [5.883, 1.738, 1.019], [3.561, 8.441, 1.778], [6.723, 4.99, 5.813], [0.454, 3.361, 8.835], [8.847, 9.073, 3.135], [10.709, 8.535, 5.467], [3.976, 4.361, 5.109], [5.285, 4.841, 0.378], [8.972, 1.914, 0.378], [8.082, 10.047, 5.804], [2.133, 10.566, 8.438], [3.595, 8.22, 9.662], [0.244, 2.697, 6.426], [4.473, 0.98, 9.461]]}}, "run_times": ["melt and quench on the learned potential PET-MAD-S 1.6 (with VASP's single points, to correct its pressure), 6 runs (98 to 102 atoms): 3,934 to 4,317 s each on 4 vCPUs (AMD EPYC).", "r²SCAN+rVV10 relaxation in VASP, 6 runs (98 to 102 atoms): 631 to 2,565 s each on 16 vCPUs (AMD EPYC, Intel Xeon).", "r²SCAN response to a field in VASP, 4 runs (98 to 102 atoms): 1,146 to 2,067 s each on 16 vCPUs (AMD EPYC).", "r²SCAN+rVV10 force constants in VASP, 4 runs (98 to 102 atoms): 949 to 1,215 s each on 16 vCPUs (AMD EPYC, Intel Xeon).", "r²SCAN+rVV10 elastic constants in VASP, 6 runs (98 to 102 atoms): 1,271 to 2,330 s each on 16 vCPUs (AMD EPYC, Intel Xeon).", "HSE06 levels in VASP, 4 runs (98 to 102 atoms): 147 to 251 s each on 16 vCPUs (AMD EPYC, Intel Xeon).", "r²SCAN optical spectrum in VASP, 4 runs (98 to 102 atoms): 290 to 676 s each on 16 vCPUs (AMD EPYC, Intel Xeon).", "r²SCAN response to a field in VASP (again, by damped steps, as the Born charges had missed their sum rule), 2 runs (98 to 102 atoms): 1,814 to 2,909 s each on 16 vCPUs (AMD EPYC)."]}